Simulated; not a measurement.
{"formula": "Sb2AsS2", "space_group": "C2/m", "property": "point defect", "of": {"defect": "interstitial H"}, "method": {"name": "r²SCAN+rVV10 supercell at one k-point, searched from several starting structures in PBEsol, corrected for its size, and set against HSE06's band edges", "program": "VASP 6.6.1, with our DFT code for the band edges and the permittivity, and pydefect 0.10.1 for the correction", "known_error": "Hydrogen's levels were 0.07 eV from measured ones on average in eight semiconductors; formation energies were 0.5 eV off for Schottky and Frenkel pairs, nearly all in halides, and a like calculation of neutral oxygen vacancies was 0.8 eV off."}, "notes": ["Charges from +1 to −1 were calculated, in a supercell of 50 atoms whose images lie 10.9 Å apart. There, at one mean-value k-point, away from Γ, VASP relaxed 16 defect structures with PBEsol, and then, with r²SCAN+rVV10, the best at each charge that the defect held. A relaxation stops, often at its first step in the second functional, once it is predicted to gain under 4 meV more in the first or 8 meV in the second, and that gain is counted. One that runs out of steps may have up to 50 meV left. The size correction (after Kumagai and Oba) uses a static permittivity of 15 to over 200 by axis.", "H₂ is taken as no richer than at 1000 K and 1 bar, and all else is at 0 K. Steam and hydrogen's other gaseous compounds are counted only as solids at 0 K, so in a crystal that hydrogen reduces easily the true formation energy is higher.", "Only its likeliest places were calculated, so a lower one may have been missed. Only the nearest neighbours are listed, so longer bonds may be left out."], "caution": "The crystal's structure or ground state is in some doubt; see the notes after the results.", "values": {"host_band_gap_eV": 0.64, "stable_charges": [1, 0], "transition_levels": [{"charges": "+1/0", "above_valence_band_eV": 0.64, "below_conduction_band_eV": 0.0, "kind": "shallow donor"}], "formation_energy_with_fermi_level_at_valence_band_top_eV": {"+1": 0.9, "0": 1.54, "-1": 2.56}, "formation_energy_with_fermi_level_in_mid_gap_eV": 1.22, "growth_for_these_energies": {"favours_the_defect": "most", "chemical_potentials_from_elements_at_0_K_eV": {"H": -0.71}, "in_equilibrium_with": ["H₂ gas at 1000 K and 1 bar"]}}, "structure": {"cell": {"a": 10.886, "b": 3.95, "c": 12.747, "beta": 116.44}, "sites": [["Sb", "4i", 0.0499, 0, 0.3301], ["Sb", "4i", 0.1909, 0, 0.1011], ["As", "4i", 0.3949, 0, 0.5117], ["S", "4i", 0.2037, 0, 0.7369], ["S", "4i", 0.3996, 0, 0.0747]], "relaxed_in": "r²SCAN+rVV10", "starting_structure": "a measured one from the Crystallography Open Database"}, "ground_state": {"method": "r²SCAN+rVV10", "program": "our DFT code", "energy_above_hull_meV_per_atom": 0, "magnetic_order": "none"}, "notes_on_the_results": {"notes": ["Aligned by the mean electrostatic potential, HSE06's valence-band top lies 0.13 eV below r²SCAN+rVV10's, and its conduction-band bottom 0.18 eV above r²SCAN+rVV10's, whose gap is 0.33 eV with the supercell's settings. These values leave out spin–orbit coupling, which narrows the ground state's gap by 0.03 eV. Unless it is said below, a deep level stays put while those edges move, so its depth changes by that edge's shift.", "The level (+1/0) is shallow: no deeper state of its electron was found by a search that began in PBEsol, and a hydrogen-like model with a calculated band mass of 0.22 free-electron masses binds it by under 0.01 eV. No negative state was found to be stable in the gap (though the crossing (+1/−1) lies only 0.19 eV inside the conduction band).", "At a charge of +1, it has 1 S at 1.36 Å.", "At a charge of −1 it or the atoms near it can rearrange, but the best such structure that was found misses being stable by 0.38 eV where it comes nearest: it has 2 Sb at 1.88 to 2.06 Å.", "The remaining notes are on the crystal's structure and ground state.", "In r²SCAN+rVV10, a gap as narrow as this crystal's is often half the real one, or less."]}, "run_times": {"this_property": ["Our DFT code, r²SCAN single point, 2 runs (10 atoms): 4 s (36 k-points) and 11 s (180 k-points) on 4 vCPUs (AMD EPYC).", "Our DFT code, r²SCAN single point with band energies (10 atoms, 120 k-points, bands at 169 k-points): 8 s on 16 vCPUs (AMD EPYC).", "Our DFT code, r²SCAN single point with band energies, 4 runs (10 atoms): from 10 s (120 k-points, bands at 10 k-points) to 22 s (108 k-points, bands at 4 k-points) on 4 vCPUs, summing to 54 s.", "Our DFT code, HSE06 single point with band energies (10 atoms, 100 k-points, bands at 3 k-points): 41 min on 16 vCPUs (AMD EPYC).", "Our DFT code, r²SCAN DFPT Γ-point phonons, permittivity and Born charges with their ground state (10 atoms, 180 k-points, 288-point k-mesh for the field's response in a reduced basis): 28 min on 16 vCPUs (AMD EPYC).", "Our DFT code, r²SCAN DFPT Γ-point phonons with their ground state (10 atoms, 735 k-points): 35 min on 16 vCPUs (AMD EPYC).", "pydefect, finite-size charge corrections, 16 runs: 2 to 3 s each on 4 vCPUs (Intel Xeon), summing to 36 s.", "Its runs, timed or not, include those on the perfect crystal, and any on an element, but not those behind its hull of competing phases."]}}